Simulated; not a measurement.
{"formula": "LaRhO3", "space_group": "Imma", "property": "refractive index and optical absorption", "method": {"name": "r²SCAN by independent particles, moved to HSE06's gap, without excitons, local fields, phonons or spin–orbit coupling", "program": "dft"}, "notes": ["The onsets share the error of HSE06's gap. In our tests on 13 compounds of Ru, Rh or Os without moments, to which it gave under 2.3 eV, HSE06's gap was always wider than the measured one, by 0.35 eV on average."], "caution": "Some of these results are doubtful; see the notes after them.", "values": {"refractive_index_at_long_wavelengths": 2.7, "electronic_permittivity": 7.31, "refractive_index_at_589_nm": 3.07, "refractive_index_at_589_nm_by_polarisation": {"along a": 3.07, "along b": 2.98, "along c": 3.16}, "birefringence_at_long_wavelengths": 0.098, "birefringence_at_589_nm": 0.182, "abbe_number": null, "onset_of_direct_absorption_at_1_per_μm_eV": 2.38, "onset_above_band_gap_eV": 0.29, "onset_of_direct_absorption_at_10_per_μm_eV": 2.61, "direct_absorption_at_589_nm_per_μm": 0.061, "efficiency_of_an_ideal_solar_cell_0.5_μm_thick_by_direct_absorption_percent": 13.8}, "structure": {"cell": {"a": 5.487, "b": 7.934, "c": 5.729}, "sites": [["La", "4e", 0, 0.25, 0.4897], ["Rh", "4a", 0, 0, 0], ["O", "4e", 0, 0.25, 0.9008], ["O", "8g", 0.25, 0.0609, 0.25]], "relaxed_in": "r²SCAN", "starting_structure": "a calculated one from the Alexandria database"}, "ground_state": {"method": "r²SCAN", "program": "dft", "energy_above_hull_meV_per_atom": 27, "magnetic_order": "none"}, "notes_on_the_results": {"notes": ["The shift to HSE06's gap, of 1.36 eV, is probably set by d or f levels. It would then be false for the other transitions, and this spectrum far from the real one.", "Every transition is moved up by 1.36 eV, which makes the least direct gap 2.08 eV, as in HSE06. That is also its band gap.", "The transition across r²SCAN's least direct gap, at Γ, is forbidden or nearly so: its Kane energy 2|p|²/m is under 0.01 eV. No transition at that point up to 3.0 eV higher has a mean Kane energy of 1 eV.", "Some polarisation reaches 1 per μm at 2.35 eV, and at 2.60 eV all of them do, a spread of 0.25 eV. By axis, it is first reached at 2.35 eV along a, 2.60 eV along b and 2.36 eV along c.", "Up to 9 eV, the mean ε₂, smoothed by 0.1 eV, has peaks of 11 at 3.2 eV and 5.7 at 7.8 eV.", "Light of 589 nm lies above the direct gap, so the index there is the real part of a complex one, which we haven't tested and which can change fast with the wavelength. The mean index rises by 0.6398 from 656 to 486 nm, for an Abbe number of 3.2, which doesn't count, since the crystal absorbs at or near those wavelengths.", "Sunlight (AM1.5G) offers 12.8 mA/cm² above the band gap of 2.08 eV, of which a film 500 nm thick on a mirror, with no reflection at its front, absorbs 8.5. With only the radiative loss of a perfect absorber with that gap, a film's efficiency would be 13.8%. That is as uncertain as the absorption near the edge.", "The shift exceeds the gap that it corrects, so the strength of the absorption near the edge is uncertain. r²SCAN misplaces the f levels of La, so the transitions from or to them are unreliable.", "The remaining notes are on the crystal's structure and ground state.", "The crystal's relaxation began in space group C2/c with 20 atoms in the primitive cell, and ended within 0.03 Å of the higher symmetry of space group Imma.", "The crystal lies 27 meV per atom above another structure of this formula, a measured one (COD 4511446) in space group Pnma.", "In our tests on compounds of Rh, Ir, Pd, Pt or Au with oxygen or a halogen, so narrow a gap in r²SCAN was typically 45 to 65% narrower than HSE06's, which may itself be too wide."], "on_the_method": {"known_error": "In our test on pyrite, in which so large a shift was set by d levels, this method put the edge of absorption over 1 eV too high."}}, "run_times": {"this_property": ["HSE06 single point with band energies (10 atoms, 5×5×5 k-mesh, bands at 4 k-points): 17 s on 16 vCPUs (AMD EPYC).", "r²SCAN single point with independent-particle optics (10 atoms, 288 k-points, 144-point k-mesh for the optics, 109 bands, k·p interpolation between the k-points): 54 s on 4 vCPUs (AMD EPYC).", "r²SCAN single point with independent-particle optics (10 atoms, 288 k-points, 1 k-point for the optics, 48 empty bands): 17 s on 4 vCPUs (AMD EPYC).", "Together these used 9.3 vCPU-minutes."]}}